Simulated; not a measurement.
{"material": "monolayer ZrS₂ on NiTe₂", "family": "contacts to monolayer semiconductors", "design": {"channel": "ZrS2", "contact": "NiTe2", "face": null}, "system": "monolayer ZrS₂ on NiTe₂", "channel": "ZrS₂", "contact": "NiTe₂", "contact_structure": "1T", "contact_face": "(0001)", "method": "One unstrained sheet on a slab of the contact, relaxed in r²SCAN+rVV10 by our DFT code, with 0.1 eV of Gaussian smearing, from a structure that the learned potential PET-MAD had chosen and relaxed. The free sheet's HSE06 band edges, with spin–orbit shifts from r²SCAN in VASP, are placed by the electrostatic potential at the sheet's innermost atoms. The values are the cells' weighted mean.", "check_against_measurements": {"summary": "Against published spectra of 18 monolayers on clean conductors (such as those of Bruix et al.), hole barriers were 0.20 eV off (root mean square, and 0.64 at worst), and the change from one channel to another 0.13 eV off, while three monolayer transistors' electron barriers (Xing et al. and Liu et al.) were 0.16 to 0.63 eV under the calculated ones. The change from one contact to another is much less sure: in those spectra it was 0.23 eV off, no better than predicting no change (0.20), and in devices, mostly of thicker flakes that were calculated as one sheet, it was 0.34 eV off against 0.42, a gain that rests on one laboratory's series, with only 5 of 14 large calculated changes measured at half their size or more. One more measured contact gave no result, as its relaxation didn't settle. A later comparison, with one spectrum each of MoSSe, WSSe, PtTe₂, phosphorene, arsenene and PbI₂ (such as that of Sakano et al.), was worse: their hole barriers were 0.38 eV off (0.73 for phosphorene), and a change of channel 0.41 eV, against 0.73 for predicting none. Beyond those, only the dichalcogenides of Mo and W, PtSe₂, InSe and GaSe were compared. The other properties, the metallic compounds and most of the other contacts weren't.", "properties": {"electron barrier": {"bar": "missed, with an error of 0.23 eV in a change of contact in spectra, against 0.20 for predicting no change, though it met the bar in devices and, over all the spectra, for a change of channel", "least_change_taken_as_resolved": "0.45 eV"}, "hole barrier": {"bar": "missed, with an error of 0.23 eV in a change of contact in spectra, against 0.20 for predicting no change, though it met the bar in devices and, over all the spectra, for a change of channel", "least_change_taken_as_resolved": "0.45 eV"}}, "failed": {"a barrier's change between two contacts, against spectra": "an error in a change of 0.23 eV, against a bar of 0.40 and 0.20 for predicting no change, though it beat that against devices"}}, "limits": "This is an ideal, clean and static contact to an undoped sheet, unlike a metal that is evaporated straight onto one. The free sheet's edges are moved rigidly, which leaves out the contact's screening of the gap and the mixing of their states. Barriers read from transistors can be far lower. Only pure Fe, Co and Ni have spin, and no charge density wave is looked for. The sheet can shift one thin slab's work function by up to about 0.3 eV.", "definitions": "The electron barrier is the sheet's conduction edge less the Fermi level, and the hole barrier the Fermi level less its valence edge. The spacing is between the two facing planes of atoms. The work of separation parts the two without letting either relax.", "free_sheet": {"structure": "1T", "lattice_A": [3.678, 3.678], "ionisation_energy_eV": 7.059, "electron_affinity_eV": 5.073}, "values": {"electron_barrier_eV": 0.296, "hole_barrier_eV": 1.69, "work_function_of_slab_underside_eV": 4.648, "vacuum_level_change_on_adding_sheet_eV": 0.684, "rigid_work_of_separation_J_per_m2": 0.295, "spacing_between_outer_planes_A": 3.305}, "cells": [{"contact_thickness": "2 layers", "contact_strains": [-0.0058, -0.0058], "area_A2": 152.31, "weight": 0.876, "values": {"electron_barrier_eV": 0.295, "hole_barrier_eV": 1.691, "work_function_of_slab_underside_eV": 4.645, "vacuum_level_change_on_adding_sheet_eV": 0.686, "rigid_work_of_separation_J_per_m2": 0.295, "spacing_between_outer_planes_A": 3.311}, "largest_force_eV_per_A": 0.009, "structure_from_learned_potential": {"cell_A": [[-3.678, 12.741, 0.0], [-9.195, -9.556, 0.0], [0.0, 0.0, 28.296]], "symbols": ["Zr", "S", "S", "Zr", "S", "S", "Zr", "S", "S", "Zr", "S", "S", "Zr", "S", "S", "Zr", "S", "S", "Zr", "S", "S", "Zr", "S", "S", "Zr", "S", "S", "Zr", "S", "S", "Zr", "S", "S", "Zr", "S", "S", "Zr", "S", "S", "Te", "Te", "Te", "Te", "Te", "Te", "Te", "Te", "Te", "Te", "Te", "Te", "Ni", "Ni", "Ni", "Ni", "Ni", "Ni", "Ni", "Ni", "Ni", "Ni", "Ni", "Ni", "Te", "Te", "Te", "Te", "Te", "Te", "Te", "Te", "Te", "Te", "Te", "Te", "Te", "Te", "Te", "Te", "Te", "Te", "Te", "Te", "Te", "Te", "Te", "Te", "Ni", "Ni", "Ni", "Ni", "Ni", "Ni", "Ni", "Ni", "Ni", "Ni", "Ni", "Ni", "Te", "Te", "Te", "Te", "Te", "Te", "Te", "Te", "Te", "Te", "Te", "Te"], "positions_A": [[-13.149, -2.192, 19.798], [-13.135, -0.082, 21.249], [-11.312, -1.12, 18.334], [-14.99, 0.988, 19.862], [-14.97, 3.114, 21.293], [-13.168, 2.05, 18.382], [-16.822, 4.182, 19.896], [-16.814, 6.333, 21.276], [-14.987, 5.218, 18.404], [-11.312, 0.997, 19.813], [-11.298, 3.112, 21.255], [-9.458, 2.064, 18.364], [-13.142, 4.177, 19.846], [-13.143, 6.314, 21.256], [-11.314, 5.236, 18.365], [-14.978, 7.365, 19.822], [-14.987, 9.501, 21.232], [-13.142, 8.429, 18.348], [-9.47, 4.184, 19.819], [-9.475, 6.306, 21.253], [-7.623, 5.246, 18.365], [-11.308, 7.367, 19.82], [-11.334, 9.492, 21.256], [-9.477, 8.448, 18.381], [-13.15, 10.557, 19.804], [-13.161, 12.674, 21.247], [-11.294, 11.639, 18.382], [-5.788, 4.183, 19.836], [-5.781, 6.315, 21.248], [-3.943, 5.229, 18.352], [-7.637, 7.362, 19.83], [-7.636, 9.478, 21.279], [-5.813, 8.436, 18.369], [-9.477, 10.553, 19.868], [-9.485, 12.683, 21.296], [-7.639, 11.623, 18.433], [-11.311, 13.746, 19.849], [-11.31, 15.878, 21.263], [-9.445, 14.796, 18.41], [0.014, 0.04, 15.129], [-1.84, 6.368, 15.182], [-2.777, 2.672, 15.134], [-3.661, -1.052, 15.11], [-4.577, -4.792, 15.129], [-4.578, 9.05, 15.161], [-5.543, 5.313, 15.149], [-6.461, 1.585, 15.122], [-7.337, -2.156, 15.143], [-8.259, -5.839, 15.138], [-9.203, 4.253, 15.128], [-10.107, 0.539, 15.157], [-2.14, 0.552, 13.802], [-3.982, 6.904, 13.849], [-4.922, 3.189, 13.813], [-5.826, -0.541, 13.811], [-6.724, -4.259, 13.799], [-3.044, -3.19, 13.812], [-7.663, 5.831, 13.79], [-8.599, 2.123, 13.798], [-9.5, -1.599, 13.849], [-1.222, 4.259, 13.828], [-7.656, -7.948, 13.782], [-3.058, 10.635, 13.824], [-1.523, -1.58, 12.515], [-3.374, 4.787, 12.537], [-4.298, 1.068, 12.511], [-5.194, -2.657, 12.508], [-6.119, -6.367, 12.478], [-6.116, 7.43, 12.517], [-7.059, 3.71, 12.494], [-7.978, -0.008, 12.522], [-8.881, -3.71, 12.528], [-0.612, 2.148, 12.501], [-10.735, 2.664, 12.494], [-2.449, 8.499, 12.55], [0.0, 0.0, 9.645], [-1.839, 6.371, 9.645], [-2.759, 2.654, 9.645], [-3.678, -1.062, 9.645], [-4.598, -4.778, 9.645], [-4.598, 9.025, 9.645], [-5.517, 5.309, 9.645], [-6.437, 1.593, 9.645], [-7.356, -2.124, 9.645], [-8.276, -5.84, 9.645], [-9.195, 4.247, 9.645], [-10.115, 0.531, 9.645], [-2.146, 0.531, 8.345], [-3.985, 6.902, 8.345], [-4.904, 3.185, 8.345], [-5.824, -0.531, 8.345], [-6.743, -4.247, 8.345], [-3.065, -3.185, 8.345], [-7.663, 5.84, 8.345], [-8.582, 2.124, 8.345], [-9.502, -1.593, 8.345], [-1.226, 4.247, 8.345], [-7.663, -7.963, 8.345], [-3.065, 10.618, 8.345], [-1.533, -1.593, 7.0], [-3.372, 4.778, 7.0], [-4.291, 1.062, 7.0], [-5.211, -2.654, 7.0], [-6.13, -6.371, 7.0], [-6.13, 7.432, 7.0], [-7.05, 3.716, 7.0], [-7.969, 0.0, 7.0], [-8.889, -3.716, 7.0], [-0.613, 2.124, 7.0], [-10.728, 2.654, 7.0], [-2.452, 8.494, 7.0]]}, "structure_after_dft": {"cell_A": [[-3.678, 12.741, 0.0], [-9.195, -9.556, 0.0], [0.0, 0.0, 28.296]], "symbols": ["Zr", "S", "S", "Zr", "S", "S", "Zr", "S", "S", "Zr", "S", "S", "Zr", "S", "S", "Zr", "S", "S", "Zr", "S", "S", "Zr", "S", "S", "Zr", "S", "S", "Zr", "S", "S", "Zr", "S", "S", "Zr", "S", "S", "Zr", "S", "S", "Te", "Te", "Te", "Te", "Te", "Te", "Te", "Te", "Te", "Te", "Te", "Te", "Ni", "Ni", "Ni", "Ni", "Ni", "Ni", "Ni", "Ni", "Ni", "Ni", "Ni", "Ni", "Te", "Te", "Te", "Te", "Te", "Te", "Te", "Te", "Te", "Te", "Te", "Te", "Te", "Te", "Te", "Te", "Te", "Te", "Te", "Te", "Te", "Te", "Te", "Te", "Ni", "Ni", "Ni", "Ni", "Ni", "Ni", "Ni", "Ni", "Ni", "Ni", "Ni", "Ni", "Te", "Te", "Te", "Te", "Te", "Te", "Te", "Te", "Te", "Te", "Te", "Te"], "positions_A": [[-13.145, -2.189, 19.814], [-13.131, -0.08, 21.275], [-11.308, -1.124, 18.354], [-14.986, 0.994, 19.876], [-14.965, 3.117, 21.314], [-13.166, 2.048, 18.395], [-16.821, 4.186, 19.904], [-16.816, 6.334, 21.296], [-14.992, 5.225, 18.415], [-11.31, 0.998, 19.822], [-11.292, 3.116, 21.265], [-9.455, 2.054, 18.372], [-13.142, 4.183, 19.851], [-13.136, 6.313, 21.272], [-11.318, 5.237, 18.367], [-14.98, 7.372, 19.836], [-14.986, 9.5, 21.261], [-13.15, 8.433, 18.363], [-9.468, 4.185, 19.811], [-9.474, 6.302, 21.257], [-7.618, 5.251, 18.366], [-11.306, 7.371, 19.82], [-11.331, 9.484, 21.278], [-9.476, 8.456, 18.389], [-13.148, 10.558, 19.821], [-13.159, 12.676, 21.271], [-11.294, 11.632, 18.402], [-5.787, 4.186, 19.839], [-5.785, 6.314, 21.265], [-3.941, 5.238, 18.368], [-7.63, 7.366, 19.832], [-7.634, 9.473, 21.299], [-5.802, 8.444, 18.384], [-9.472, 10.556, 19.882], [-9.483, 12.684, 21.318], [-7.635, 11.624, 18.446], [-11.31, 13.745, 19.861], [-11.313, 15.883, 21.273], [-9.445, 14.795, 18.42], [0.008, 0.031, 15.068], [-1.844, 6.363, 15.111], [-2.779, 2.66, 15.067], [-3.671, -1.06, 15.048], [-4.586, -4.795, 15.069], [-4.59, 9.043, 15.09], [-5.547, 5.304, 15.086], [-6.46, 1.582, 15.058], [-7.34, -2.152, 15.074], [-8.264, -5.847, 15.079], [-9.206, 4.248, 15.073], [-10.111, 0.538, 15.091], [-2.143, 0.542, 13.74], [-3.988, 6.9, 13.787], [-4.922, 3.187, 13.75], [-5.829, -0.54, 13.742], [-6.734, -4.261, 13.743], [-3.056, -3.192, 13.749], [-7.669, 5.831, 13.736], [-8.597, 2.124, 13.742], [-9.504, -1.6, 13.783], [-1.226, 4.252, 13.769], [-7.659, -7.955, 13.731], [-3.061, 10.628, 13.764], [-1.526, -1.591, 12.472], [-3.375, 4.784, 12.495], [-4.298, 1.064, 12.463], [-5.205, -2.665, 12.462], [-6.127, -6.374, 12.44], [-6.123, 7.423, 12.476], [-7.062, 3.711, 12.453], [-7.984, -0.009, 12.478], [-8.889, -3.716, 12.488], [-0.612, 2.138, 12.462], [-10.735, 2.658, 12.456], [-2.454, 8.492, 12.508], [0.0, 0.0, 9.672], [-1.839, 6.371, 9.672], [-2.759, 2.654, 9.672], [-3.678, -1.062, 9.672], [-4.598, -4.778, 9.672], [-4.598, 9.025, 9.672], [-5.517, 5.309, 9.672], [-6.437, 1.593, 9.672], [-7.356, -2.124, 9.672], [-8.276, -5.84, 9.672], [-9.195, 4.247, 9.672], [-10.115, 0.531, 9.672], [-2.146, 0.531, 8.382], [-3.985, 6.902, 8.382], [-4.904, 3.185, 8.382], [-5.824, -0.531, 8.382], [-6.743, -4.247, 8.382], [-3.065, -3.185, 8.382], [-7.663, 5.84, 8.382], [-8.582, 2.124, 8.382], [-9.502, -1.593, 8.382], [-1.226, 4.247, 8.382], [-7.663, -7.963, 8.382], [-3.065, 10.618, 8.382], [-1.533, -1.593, 7.051], [-3.372, 4.778, 7.051], [-4.291, 1.062, 7.051], [-5.211, -2.654, 7.051], [-6.13, -6.371, 7.051], [-6.13, 7.432, 7.051], [-7.05, 3.716, 7.051], [-7.969, 0.0, 7.051], [-8.889, -3.716, 7.051], [-0.613, 2.124, 7.051], [-10.728, 2.654, 7.051], [-2.452, 8.494, 7.051]]}}, {"contact_thickness": "2 layers", "contact_strains": [0.0409, 0.0409], "area_A2": 222.61, "weight": 0.124, "values": {"electron_barrier_eV": 0.304, "hole_barrier_eV": 1.682, "work_function_of_slab_underside_eV": 4.666, "vacuum_level_change_on_adding_sheet_eV": 0.671, "rigid_work_of_separation_J_per_m2": 0.292, "spacing_between_outer_planes_A": 3.257}, "largest_force_eV_per_A": 0.003, "structure_from_learned_potential": {"cell_A": [[-1.839, -15.927, 0.0], [12.873, -9.556, 0.0], [0.0, 0.0, 27.717]], "symbols": ["Zr", "S", "S", "Zr", "S", "S", "Zr", "S", "S", "Zr", "S", "S", "Zr", "S", "S", "Zr", "S", "S", "Zr", "S", "S", "Zr", "S", "S", "Zr", "S", "S", "Zr", "S", "S", "Zr", "S", "S", "Zr", "S", "S", "Zr", "S", "S", "Zr", "S", "S", "Zr", "S", "S", "Zr", "S", "S", "Zr", "S", "S", "Zr", "S", "S", "Zr", "S", "S", "Te", "Te", "Te", "Te", "Te", "Te", "Te", "Te", "Te", "Te", "Te", "Te", "Te", "Te", "Te", "Te", "Ni", "Ni", "Ni", "Ni", "Ni", "Ni", "Ni", "Ni", "Ni", "Ni", "Ni", "Ni", "Ni", "Ni", "Ni", "Ni", "Te", "Te", "Te", "Te", "Te", "Te", "Te", "Te", "Te", "Te", "Te", "Te", "Te", "Te", "Te", "Te", "Te", "Te", "Te", "Te", "Te", "Te", "Te", "Te", "Te", "Te", "Te", "Te", "Te", "Te", "Te", "Te", "Ni", "Ni", "Ni", "Ni", "Ni", "Ni", "Ni", "Ni", "Ni", "Ni", "Ni", "Ni", "Ni", "Ni", "Ni", "Ni", "Te", "Te", "Te", "Te", "Te", "Te", "Te", "Te", "Te", "Te", "Te", "Te", "Te", "Te", "Te", "Te"], "positions_A": [[2.227, -32.138, 19.278], [2.229, -30.009, 20.701], [4.07, -31.075, 17.816], [0.389, -28.95, 19.274], [0.375, -26.824, 20.706], [2.22, -27.878, 17.816], [-1.452, -25.769, 19.258], [-1.447, -23.648, 20.701], [0.392, -24.698, 17.812], [7.74, -35.328, 19.289], [7.743, -33.198, 20.714], [9.569, -34.266, 17.826], [5.9, -32.134, 19.296], [5.906, -30.002, 20.702], [7.755, -31.082, 17.834], [4.063, -28.953, 19.266], [4.063, -26.836, 20.712], [5.901, -27.886, 17.812], [2.221, -25.769, 19.298], [2.216, -23.634, 20.714], [4.064, -24.703, 17.86], [0.385, -22.579, 19.269], [0.388, -20.457, 20.7], [2.241, -21.52, 17.82], [-1.454, -19.398, 19.277], [-1.466, -17.274, 20.716], [0.376, -18.323, 17.838], [9.586, -32.137, 19.294], [9.581, -30.004, 20.706], [11.418, -31.078, 17.815], [7.744, -28.949, 19.264], [7.748, -26.834, 20.709], [9.585, -27.881, 17.802], [5.907, -25.77, 19.297], [5.915, -23.637, 20.714], [7.737, -24.714, 17.817], [4.065, -22.577, 19.303], [4.07, -20.444, 20.707], [5.904, -21.526, 17.816], [2.226, -19.398, 19.271], [2.237, -17.281, 20.715], [4.059, -18.333, 17.798], [0.386, -16.212, 19.32], [0.392, -14.071, 20.717], [2.221, -15.162, 17.842], [-1.453, -13.022, 19.283], [-1.445, -10.898, 20.704], [0.393, -11.97, 17.801], [9.579, -25.766, 19.276], [9.578, -23.638, 20.703], [11.436, -24.699, 17.846], [7.745, -22.581, 19.267], [7.735, -20.455, 20.7], [9.584, -21.516, 17.814], [5.901, -19.395, 19.261], [5.897, -17.274, 20.706], [7.742, -18.317, 17.829], [8.293, -19.129, 14.645], [5.069, -16.701, 14.656], [1.842, -14.31, 14.643], [-1.396, -11.935, 14.657], [8.712, -15.116, 14.645], [5.525, -12.742, 14.644], [2.312, -10.357, 14.666], [-0.897, -7.927, 14.649], [9.204, -11.126, 14.667], [5.984, -8.748, 14.623], [2.747, -6.359, 14.643], [-0.446, -3.983, 14.653], [9.663, -7.143, 14.641], [6.426, -4.769, 14.663], [3.233, -2.38, 14.645], [-0.004, -0.0, 14.642], [9.658, -17.245, 13.438], [6.432, -14.858, 13.394], [3.224, -12.465, 13.407], [0.003, -10.078, 13.441], [10.117, -13.262, 13.436], [6.906, -10.879, 13.418], [3.674, -8.49, 13.42], [0.464, -6.091, 13.39], [10.572, -9.281, 13.412], [7.358, -6.884, 13.414], [4.14, -4.508, 13.411], [0.925, -2.12, 13.42], [9.201, -21.232, 13.39], [5.979, -18.84, 13.436], [2.765, -16.445, 13.424], [-0.464, -14.059, 13.425], [7.362, -16.983, 12.206], [4.136, -14.588, 12.183], [0.919, -12.198, 12.219], [10.583, -19.362, 12.206], [7.824, -12.999, 12.201], [4.605, -10.606, 12.196], [1.378, -8.222, 12.204], [11.032, -15.384, 12.203], [8.276, -9.012, 12.196], [5.058, -6.63, 12.196], [1.847, -4.233, 12.182], [11.498, -11.406, 12.217], [6.899, -20.954, 12.197], [3.684, -18.569, 12.22], [0.464, -16.18, 12.202], [10.119, -23.355, 12.184], [8.276, -19.112, 9.466], [5.057, -16.723, 9.466], [1.839, -14.334, 9.466], [-1.379, -11.945, 9.466], [8.736, -15.13, 9.466], [5.517, -12.741, 9.466], [2.299, -10.352, 9.466], [-0.92, -7.963, 9.466], [9.195, -11.149, 9.466], [5.977, -8.76, 9.466], [2.759, -6.371, 9.466], [-0.46, -3.982, 9.466], [9.655, -7.167, 9.466], [6.437, -4.778, 9.466], [3.218, -2.389, 9.466], [0.0, 0.0, 9.466], [9.655, -17.254, 8.25], [6.437, -14.865, 8.25], [3.218, -12.476, 8.25], [0.0, -10.087, 8.25], [10.115, -13.272, 8.25], [6.896, -10.883, 8.25], [3.678, -8.494, 8.25], [0.46, -6.105, 8.25], [10.575, -9.291, 8.25], [7.356, -6.902, 8.25], [4.138, -4.513, 8.25], [0.92, -2.124, 8.25], [9.195, -21.236, 8.25], [5.977, -18.847, 8.25], [2.759, -16.458, 8.25], [-0.46, -14.069, 8.25], [7.356, -16.988, 7.0], [4.138, -14.6, 7.0], [0.92, -12.21, 7.0], [10.575, -19.378, 7.0], [7.816, -13.007, 7.0], [4.598, -10.618, 7.0], [1.379, -8.229, 7.0], [11.034, -15.396, 7.0], [8.276, -9.025, 7.0], [5.057, -6.636, 7.0], [1.839, -4.247, 7.0], [11.494, -11.414, 7.0], [6.896, -20.97, 7.0], [3.678, -18.581, 7.0], [0.46, -16.192, 7.0], [10.115, -23.359, 7.0]]}, "structure_after_dft": {"cell_A": [[-1.839, -15.927, 0.0], [12.873, -9.556, 0.0], [0.0, 0.0, 27.717]], "symbols": ["Zr", "S", "S", "Zr", "S", "S", "Zr", "S", "S", "Zr", "S", "S", "Zr", "S", "S", "Zr", "S", "S", "Zr", "S", "S", "Zr", "S", "S", "Zr", "S", "S", "Zr", "S", "S", "Zr", "S", "S", "Zr", "S", "S", "Zr", "S", "S", "Zr", "S", "S", "Zr", "S", "S", "Zr", "S", "S", "Zr", "S", "S", "Zr", "S", "S", "Zr", "S", "S", "Te", "Te", "Te", "Te", "Te", "Te", "Te", "Te", "Te", "Te", "Te", "Te", "Te", "Te", "Te", "Te", "Ni", "Ni", "Ni", "Ni", "Ni", "Ni", "Ni", "Ni", "Ni", "Ni", "Ni", "Ni", "Ni", "Ni", "Ni", "Ni", "Te", "Te", "Te", "Te", "Te", "Te", "Te", "Te", "Te", "Te", "Te", "Te", "Te", "Te", "Te", "Te", "Te", "Te", "Te", "Te", "Te", "Te", "Te", "Te", "Te", "Te", "Te", "Te", "Te", "Te", "Te", "Te", "Ni", "Ni", "Ni", "Ni", "Ni", "Ni", "Ni", "Ni", "Ni", "Ni", "Ni", "Ni", "Ni", "Ni", "Ni", "Ni", "Te", "Te", "Te", "Te", "Te", "Te", "Te", "Te", "Te", "Te", "Te", "Te", "Te", "Te", "Te", "Te"], "positions_A": [[2.23, -32.137, 19.296], [2.233, -30.012, 20.731], [4.074, -31.077, 17.84], [0.39, -28.947, 19.302], [0.382, -26.827, 20.744], [2.217, -27.878, 17.841], [-1.45, -25.766, 19.292], [-1.443, -23.644, 20.738], [0.39, -24.703, 17.839], [7.743, -35.325, 19.315], [7.745, -33.198, 20.748], [9.575, -34.265, 17.857], [5.902, -32.132, 19.319], [5.903, -30.002, 20.737], [7.753, -31.078, 17.862], [4.066, -28.951, 19.29], [4.064, -26.838, 20.74], [5.907, -27.885, 17.838], [2.223, -25.766, 19.315], [2.219, -23.634, 20.742], [4.065, -24.702, 17.877], [0.387, -22.578, 19.293], [0.386, -20.458, 20.731], [2.242, -21.515, 17.844], [-1.453, -19.396, 19.296], [-1.462, -17.276, 20.744], [0.381, -18.322, 17.859], [9.588, -32.135, 19.317], [9.586, -30.006, 20.74], [11.417, -31.08, 17.84], [7.746, -28.948, 19.294], [7.748, -26.831, 20.745], [9.58, -27.882, 17.832], [5.908, -25.768, 19.314], [5.916, -23.639, 20.741], [7.74, -24.716, 17.842], [4.067, -22.575, 19.318], [4.068, -20.449, 20.744], [5.902, -21.52, 17.841], [2.228, -19.396, 19.299], [2.237, -17.278, 20.744], [4.063, -18.337, 17.83], [0.388, -16.209, 19.332], [0.389, -14.073, 20.745], [2.222, -15.158, 17.862], [-1.452, -13.02, 19.298], [-1.447, -10.903, 20.74], [0.395, -11.962, 17.833], [9.58, -25.765, 19.301], [9.581, -23.636, 20.732], [11.433, -24.701, 17.863], [7.746, -22.58, 19.291], [7.738, -20.462, 20.736], [9.583, -21.51, 17.839], [5.903, -19.394, 19.293], [5.898, -17.272, 20.742], [7.742, -18.321, 17.859], [8.291, -19.127, 14.583], [5.066, -16.704, 14.597], [1.842, -14.315, 14.582], [-1.392, -11.939, 14.597], [8.716, -15.121, 14.581], [5.525, -12.747, 14.593], [2.308, -10.358, 14.602], [-0.902, -7.936, 14.585], [9.204, -11.133, 14.604], [5.982, -8.752, 14.57], [2.745, -6.361, 14.592], [-0.447, -3.985, 14.596], [9.667, -7.146, 14.593], [6.429, -4.77, 14.601], [3.231, -2.384, 14.584], [-0.003, -0.001, 14.581], [9.66, -17.247, 13.357], [6.434, -14.857, 13.334], [3.227, -12.468, 13.346], [0.004, -10.08, 13.366], [10.119, -13.263, 13.364], [6.904, -10.882, 13.354], [3.675, -8.488, 13.355], [0.466, -6.093, 13.332], [10.575, -9.279, 13.351], [7.363, -6.888, 13.353], [4.138, -4.509, 13.35], [0.926, -2.123, 13.35], [9.201, -21.233, 13.332], [5.98, -18.84, 13.365], [2.766, -16.446, 13.352], [-0.462, -14.059, 13.353], [7.356, -16.981, 12.124], [4.141, -14.589, 12.101], [0.926, -12.201, 12.141], [10.581, -19.374, 12.124], [7.822, -13.003, 12.123], [4.603, -10.61, 12.122], [1.378, -8.22, 12.124], [11.04, -15.384, 12.122], [8.279, -9.017, 12.125], [5.061, -6.629, 12.125], [1.846, -4.241, 12.1], [11.496, -11.404, 12.141], [6.903, -20.959, 12.119], [3.682, -18.576, 12.143], [0.464, -16.184, 12.124], [10.116, -23.353, 12.103], [8.276, -19.112, 9.52], [5.057, -16.723, 9.52], [1.839, -14.334, 9.52], [-1.379, -11.945, 9.52], [8.736, -15.13, 9.52], [5.517, -12.741, 9.52], [2.299, -10.352, 9.52], [-0.92, -7.963, 9.52], [9.195, -11.149, 9.52], [5.977, -8.76, 9.52], [2.759, -6.371, 9.52], [-0.46, -3.982, 9.52], [9.655, -7.167, 9.52], [6.437, -4.778, 9.52], [3.218, -2.389, 9.52], [0.0, 0.0, 9.52], [9.655, -17.254, 8.288], [6.437, -14.865, 8.288], [3.218, -12.476, 8.288], [0.0, -10.087, 8.288], [10.115, -13.272, 8.288], [6.896, -10.883, 8.288], [3.678, -8.494, 8.288], [0.46, -6.105, 8.288], [10.575, -9.291, 8.288], [7.356, -6.902, 8.288], [4.138, -4.513, 8.288], [0.92, -2.124, 8.288], [9.195, -21.236, 8.288], [5.977, -18.847, 8.288], [2.759, -16.458, 8.288], [-0.46, -14.069, 8.288], [7.356, -16.988, 7.038], [4.138, -14.6, 7.038], [0.92, -12.21, 7.038], [10.575, -19.378, 7.038], [7.816, -13.007, 7.038], [4.598, -10.618, 7.038], [1.379, -8.229, 7.038], [11.034, -15.396, 7.038], [8.276, -9.025, 7.038], [5.057, -6.636, 7.038], [1.839, -4.247, 7.038], [11.494, -11.414, 7.038], [6.896, -20.97, 7.038], [3.678, -18.581, 7.038], [0.46, -16.192, 7.038], [10.115, -23.359, 7.038]]}}], "run_times": ["starting structure from the learned potential PET-MAD, 2 runs (111 to 153 atoms): 33 to 35 s each on 16 vCPUs (AMD EPYC, Intel Xeon).", "r²SCAN+rVV10 relaxation in our DFT code, 2 runs (111 to 153 atoms): 621 to 632 s each on 60 vCPUs (AMD EPYC).", "r²SCAN+rVV10 single point in our DFT code, 2 runs (111 to 153 atoms): 321 to 1,204 s each on 60 vCPUs (AMD EPYC, Intel Xeon).", "r²SCAN+rVV10 single points on the whole and its two parts in our DFT code, 2 runs (111 to 153 atoms): 404 to 514 s each on 60 vCPUs (AMD EPYC, Intel Xeon)."]}